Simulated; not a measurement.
{"formula": "Ba3ZnNb2O9", "space_group": "P-3m1", "property": "Seebeck coefficient against doping and temperature", "of": {"carriers": "holes"}, "method": {"name": "Boltzmann equation at a constant relaxation time, on HSE06's bands with spin–orbit coupling", "program": "The DFT code and BoltzTraP2 26.3.1", "known_error": "In our only tests with gaps over 1 eV in r²SCAN, on three oxides and TiCoSb, whose gaps reach 2.2 eV, it fell short of all 14 measured coefficients, typically by a third. Our tests had bands that were fitted to HSE06's levels at fewer k-points."}, "notes": ["Each mass is that of one parabolic band with as many holes and the same conductivity or Seebeck coefficient.", "The values without an axis are for grains of all orientations side by side.", "While one sign of carrier conducts, the coefficient depends on how the relaxation time changes with energy, and not on its length. The second set of values has scattering in proportion to the density of states, which in doped crystals missed measurements by more, nearly always falling short, and sometimes had the wrong sign.", "Doping only moves the Fermi level in the static crystal's bands, which is crude at 10²¹ per cm³. Phonon drag and polarons are left out, and whether the crystal can be so doped or so heated isn't calculated.", "The remaining notes are on the crystal's structure and ground state.", "In a wide-gap oxide of Ti, V, Nb, Ta, Mo or W, the gap in r²SCAN is typically 0 to 15% below the measured edge of absorption, by our tests."], "caution": "Some of these results are doubtful; see the notes after them.", "values": {"net_doping_per_cm3": [1e+18, 1e+19, 1e+20, 1e+21], "seebeck_coefficient_microvolt_per_K": {"300 K": [724, 526, 332, 153], "600 K": [811, 612, 414, 221], "900 K": [852, 653, 455, 258]}, "seebeck_coefficient_with_scattering_by_density_of_states_microvolt_per_K": {"300 K": [618, 421, 238, 108], "600 K": [746, 548, 352, 170], "900 K": [801, 603, 405, 213]}, "seebeck_coefficient_by_axis_microvolt_per_K": {"a": {"300 K": [727, 529, 334, 155], "600 K": [814, 615, 417, 224], "900 K": [855, 657, 459, 262]}, "c": {"300 K": [720, 522, 328, 151], "600 K": [805, 606, 408, 214], "900 K": [844, 645, 447, 250]}}, "conductivity_over_relaxation_time_1e18_per_ohm_m_s": {"300 K": [0.015, 0.15, 1.5, 14], "600 K": [0.013, 0.13, 1.3, 12], "900 K": [0.011, 0.11, 1.1, 10]}, "conductivity_over_relaxation_time_by_axis_1e18_per_ohm_m_s": {"a": {"300 K": [0.015, 0.15, 1.5, 14], "600 K": [0.013, 0.13, 1.3, 13], "900 K": [0.011, 0.11, 1.1, 11]}, "c": {"300 K": [0.015, 0.15, 1.5, 14], "600 K": [0.012, 0.12, 1.2, 12], "900 K": [0.01, 0.1, 1.0, 9.6]}}, "fermi_level_below_the_valence_band_top_eV": {"300 K": [-0.14, -0.08, -0.01, 0.06], "600 K": [-0.35, -0.23, -0.11, 0.02], "900 K": [-0.58, -0.4, -0.22, -0.04]}, "conductivity_mass_in_electron_masses": {"300 K": [1.9, 1.9, 1.9, 2.0], "600 K": [2.2, 2.2, 2.2, 2.3], "900 K": [2.6, 2.6, 2.6, 2.7]}, "seebeck_mass_in_electron_masses": {"300 K": [6.0, 6.0, 6.1, 6.3], "600 K": [5.8, 5.8, 5.8, 5.7], "900 K": [5.3, 5.3, 5.3, 5.2]}, "highest_power_factor_over_relaxation_time_1e10_W_per_m_K2_s": {"300 K": 33, "600 K": 60, "900 K": 70}, "doping_at_that_power_factor_per_cm3": {"300 K": 1e+21, "600 K": 1e+21, "900 K": 1e+21}, "seebeck_coefficient_at_that_power_factor_microvolt_per_K": {"300 K": 153, "600 K": 221, "900 K": 258}, "gap_of_these_bands_eV": 4.33}, "structure": {"cell": {"a": 5.789, "c": 7.11}, "sites": [["Ba", "1a", 0, 0, 0], ["Ba", "2d", "1/3", "2/3", 0.3352], ["Zn", "1b", 0, 0, 0.5], ["Nb", "2d", "1/3", "2/3", 0.8227], ["O", "3e", 0.5, 0, 0], ["O", "6i", 0.1722, 0.8278, 0.6757]], "relaxed_in": "r²SCAN", "starting_structure": "a calculated one from the Materials Project"}, "ground_state": {"method": "r²SCAN", "program": "dft", "energy_above_hull_meV_per_atom": 0, "magnetic_order": "none"}, "notes_on_the_results": {"notes": ["HSE06's levels were calculated at every k-point. A rough fit to them, from r²SCAN's bands, served only to choose the first of those k-points.", "The bands have a gap of 4.33 eV, against a gap of 3.34 eV in r²SCAN with spin–orbit coupling.", "Within 0.3 eV of their top, the valence bands have maxima at A (one valley), at A (one valley, 0.02 eV lower), at A (one valley, 0.04 eV lower), at A (one valley, 0.14 eV lower) and further off at other points. Valleys with a barrier of under 15 meV between them count as one. Where two bands cross, the interpolation can make the crossing look like a valley.", "The sums count the calculated bands' states within 1.2 eV of the band edges, with BoltzTraP2's limit on the Fermi function's argument (fd._FD_XMAX) set to 60. For the second set, our script finds the mean squared velocity at each energy in bins of 0.005 meV, on up to eight randomly shifted k-meshes.", "BoltzTraP2 interpolated the bands from 114 k-points that symmetry leaves distinct, and misses further points near the edges by about 4 meV. As a check, the sums were repeated with those further points in the interpolation, with other random shifts. That changes the given tables of Seebeck coefficients and conductivities by 1% or less, with a coefficient's size taken as at least 86 μV/K and at most 500.", "The highest power factor is sought among the dopings of 10¹⁷ to 10²¹ per cm³ that give the coefficient the carriers' own sign, and leave the Fermi level within 0.5 eV of the gap. At 300, 600 and 900 K it is still rising at one of those limits."]}, "run_times": {"this_property": ["r²SCAN+SOC single point with band energies, 5 runs (15 atoms, 4×4×4 k-mesh): from 13 s (bands at 6 k-points) to 25 s (bands at 76 k-points) on 16 vCPUs (AMD EPYC), summing to 94 s.", "Gaussian-process model of a hybrid's correction to the bands, 4 runs: 2 to 3 s each on 4 vCPUs (AMD EPYC), summing to 9 s.", "HSE06+SOC single point with band energies, 5 runs (15 atoms, 18 k-points, light settings): from 94 s (bands at 12 k-points) to 13 min (bands at 88 k-points) on 16 vCPUs, summing to 30 min.", "BoltzTraP2, band interpolation and Boltzmann transport, 2 runs (15 atoms, 14 bands): 34 s (114 irreducible k-points) and 40 s (154 irreducible k-points) on 4 vCPUs (Intel Xeon).", "BoltzTraP2, band interpolation and search for valleys (15 atoms, 14 bands, 114 irreducible k-points): 4 s on 4 vCPUs (Intel Xeon).", "Together these used 8.5 vCPU-hours."]}}